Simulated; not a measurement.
{"formula": "LiPdGeO4", "space_group": "Imma", "property": "Bader charges", "method": {"name": "r²SCAN, with Bader's analysis of the density", "program": "our DFT code", "known_error": "In our tests on over 100 crystals, our DFT code's and VASP's mean charges of an element differed by 0.01 e in the median, and by about 0.3 e at most, in perchlorates, where our DFT code's match a calculation with all the electrons."}, "notes": ["Sites are numbered by element in the order of the structure's list, and are given only where an element's atoms differ by 0.05 e or more.", "A Bader charge is not an oxidation state: in a salt it's usually smaller, and in an alloy it also counts how the atoms share the space.", "Our own script averages the atoms' charges, and gives any maximum of the density on a bond between two like atoms of a non-metal or metalloid to those atoms.", "The remaining notes are on the crystal's structure and ground state.", "r²SCAN can choose the wrong magnetic order, or give one to a crystal that really has none."], "caution": "The crystal's structure or ground state is in some doubt; see the notes after the results.", "values": {"mean_charges_e": {"Li": 0.91, "Pd": 1.24, "Ge": 2.49, "O": -1.16}, "charges_of_unlike_sites_e": {"O1": -1.25, "O2": -1.07}, "mean_basin_volumes_Å3": {"Li": 3.4, "Pd": 12.9, "Ge": 6.2, "O": 13.2}}, "structure": {"cell": {"a": 5.684, "b": 5.929, "c": 8.916}, "sites": [["Li", "4e", 0, 0.25, 0.6166], ["Pd", "4a", 0, 0, 0], ["Ge", "4c", 0.25, 0.25, 0.25], ["O", "8h", 0, 0.035, 0.2538], ["O", "8i", 0.237, 0.25, 0.0352]], "relaxed_in": "r²SCAN", "starting_structure": "a calculated one from the Alexandria database"}, "ground_state": {"method": "r²SCAN", "program": "our DFT code", "energy_above_hull_meV_per_atom": 43, "magnetic_order": "antiferromagnetic"}, "notes_on_the_results": {"notes": ["The remaining notes are on the crystal's structure and ground state.", "Without a U, the gap in r²SCAN of a compound with moments on an open d shell can be several times too narrow."]}, "run_times": {"this_property": ["Our DFT code, r²SCAN single point with Bader charges (28 atoms, 150 k-points, spin-polarised): 55 s on 16 vCPUs (Intel Xeon)."]}}